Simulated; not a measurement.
{"formula": "Na3RuCl7", "space_group": "Cm", "property": "refractive index and optical absorption", "method": {"name": "r²SCAN+rVV10 by independent particles, moved to HSE06's gap, without excitons, local fields, phonons or spin–orbit coupling", "program": "dft", "known_error": "We have no test on magnets, and in our tests on 54 other crystals with direct gaps over 1.2 eV, it missed the refractive index measured below the gap by 3% on average."}, "notes": ["The onsets share the error of HSE06's gap. In our one test on a magnet of a 4d or 5d metal HSE06's gap was about 2 eV wider than the measured one, and in 44 magnetic insulators of 3d metals it missed by 0.7 eV on average.", "The remaining notes are on the crystal's structure and ground state.", "Without a U, the gap in r²SCAN+rVV10 of a compound with moments on an open d shell can be several times too narrow.", "r²SCAN+rVV10 can choose the wrong magnetic order, or give one to a crystal that really has none."], "caution": "The crystal's structure or ground state is in some doubt; see the notes after the results.", "structure": {"cell": {"a": 10.61, "b": 8.439, "c": 6.645, "beta": 94.86}, "sites": [["Na", "2a", 0, 0, 0], ["Na", "4b", 0.1694, 0.2725, 0.4725], ["Ru", "2a", 0.6596, 0, 0.9714], ["Cl", "2a", 0.0705, 0, 0.3891], ["Cl", "2a", 0.5307, 0, 0.2413], ["Cl", "2a", 0.795, 0, 0.7012], ["Cl", "4b", 0.0327, 0.3048, 0.8056], ["Cl", "4b", 0.2873, 0.3036, 0.1239]], "relaxed_in": "r²SCAN+rVV10", "starting_structure": "a calculated one from the Alexandria database"}, "values": {"refractive_index_at_long_wavelengths": 1.83, "electronic_permittivity": 3.35, "refractive_index_at_589_nm": 1.77, "refractive_index_at_589_nm_by_polarisation": {"at 12° from a": 1.64, "along b": 1.75, "at 17° from c": 1.91}, "birefringence_at_long_wavelengths": 0.084, "birefringence_at_589_nm": 0.274, "abbe_number": null, "onset_of_direct_absorption_at_1_per_μm_eV": 1.9, "onset_above_band_gap_eV": 0.15, "onset_of_direct_absorption_at_10_per_μm_eV": 1.94, "direct_absorption_at_589_nm_per_μm": 0.14, "efficiency_of_an_ideal_solar_cell_0.5_μm_thick_by_direct_absorption_percent": 12.3}, "ground_state": {"method": "r²SCAN+rVV10", "program": "dft", "energy_above_hull_meV_per_atom": 81, "magnetic_order": "antiferromagnetic", "kind_of_order_is_decided_in_this_method": false}, "notes_on_the_results": {"notes": ["Every transition is moved up by 1.33 eV, which makes the least direct gap 1.84 eV, as in HSE06. The band gap in HSE06 is 1.75 eV, and without phonons nothing is absorbed between the two.", "The transition across r²SCAN+rVV10's least direct gap is forbidden or nearly so: its Kane energy 2|p|²/m is under 0.01 eV. No transition at that point up to 3.0 eV higher has a mean Kane energy of 1 eV.", "Some polarisation reaches 1 per μm at 1.89 eV, but from 2.06 to 2.48 eV none does, and only at 2.73 eV do they all. The first polarisation lies along a and the last at 29° from c, 65° apart. In between, the strongest absorption falls back to 0.00 per μm, at 2.28 eV.", "Up to 9 eV, the mean ε₂, smoothed by 0.1 eV, has 5 peaks, of which the lowest in energy and the most prominent are 0.91 at 2.0 eV, 2.3 at 4.0 eV, 3.0 at 5.5 eV and 3.7 at 7.1 eV.", "Light of 589 nm lies above the direct gap, so the index there is the real part of a complex one, which we haven't tested and which can change fast with the wavelength. The mean index doesn't rise from 656 nm to 486, where it is 2.19 and 2.00, so it has no Abbe number.", "The mean indices, the absorption, its onsets and the efficiency are from n and k averaged over the three principal polarisations, whose permittivities are the eigenvalues of the complex tensor. The electronic permittivity is the mean of those eigenvalues in the static limit, and so needn't be the mean index squared. At 589 nm the three polarisations have indices of 1.64, 1.75 and 1.91, and coefficients 4πk/λ of 0.21, 0.18 and 0.02 per μm. The onsets that are given for single polarisations are for linear ones, which needn't be these. Where the polarisations differ much, a real film or powder can be far from their mean, depending on its grains' size and orientation.", "Sunlight (AM1.5G) offers 21.0 mA/cm² above the band gap of 1.75 eV, of which a film 500 nm thick on a mirror, with no reflection at its front, absorbs 9.3 by direct transitions. With only the radiative loss of a perfect absorber with that gap, a film's efficiency would be 12.3%. That is as uncertain as the absorption near the edge.", "The shift exceeds the gap that it corrects, so the strength of the absorption near the edge is uncertain. Where that absorption is strong, the index is uncertain too, even at long wavelengths. A first run for the transitions at the least direct gap, which isn't listed, settled in another electronic state. It was repeated from the ground state's saved density, and its time includes finding that density again. That density is from an SCF without the optical output, with a smearing of 0.05 eV, starting moments of up to 1.34 μB (the ground state's reach 1.34) and the setting algorithm: direct_min, after 3 other starts had missed the state. The listed iterations are the optical run's alone. In a magnet one shift for all transitions is crude, and those within an ion's own shell, which colour many such crystals, are missing.", "The remaining notes are on the crystal's structure and ground state.", "The magnetic order is undecided, since the lowest states are too close to rank with confidence.", "The gap depends on the order: in r²SCAN+rVV10 and on the same k-points, another state, with a net moment of 2.0 μB per formula unit, has a gap that is 0.12 eV narrower.", "The ground state leaves out spin–orbit coupling, which is strong on Ru, and can change or remove the moments, and with them the order and any gap."]}, "run_times": {"this_property": ["HSE06 single point with band energies (22 atoms, 16 k-points, bands at 3 k-points, spin-polarised): 48 s on 16 vCPUs (AMD EPYC).", "r²SCAN+rVV10 single point with independent-particle optics (22 atoms, 72 k-points, 208 bands, k·p interpolation between the k-points, spin-polarised): 2.2 min on 16 vCPUs (Intel Xeon).", "r²SCAN+rVV10 single point with independent-particle optics (22 atoms, 72 k-points, 1 k-point for the optics, 44 empty bands, spin-polarised): 18 min on 16 vCPUs (Intel Xeon).", "Together these used 5.5 vCPU-hours."]}}